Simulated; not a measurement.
{"film": "amorphous silicon oxycarbide with 9% C and no H", "guest": "Sc", "method": "Plane-wave PAW DFT in our DFT code, at Γ, in fixed periodic cells with one added atom of the guest. Many starts were proposed by a learned potential, and r²SCAN found every structure here, with a cutoff of 330 eV, coarse grids and a held total spin. Energies are single points at those structures, with a free spin and the program's search for lower electronic states, in r²SCAN, r²SCAN+rVV10 and PBEsol at 570 eV, and in HSE06 and DD-PBE0 at 510 eV. (The cutoffs are smooth, and the program's warnings quote their upper ends, 10% higher.) Another method may prefer another site, spin or path than r²SCAN's. DD-PBE0 is PBE0 with 1/ε∞ of exact exchange, here 0.39. A full shell with a wide gap was tested for a magnetic state only in r²SCAN. There is no spin–orbit coupling, and no thermal or zero-point term. A cell's highest filled and lowest empty Kohn–Sham levels are given where they lie at the guest, shifted for its images, which can put them outside the gap.", "cells": "The film is modelled by 5 periodic cells, with no surface, which were chosen from 12 for a low energy and a wide gap. Each was built from chosen groups, with no dangling bond, by Wooten, Winer and Weaire's bond switching on our own rough springs, at a chosen 2.3 g/cm³, so its chemistry is assumed, and a deposited film has more defects. The learned potential PET-MAD-S 1.6 then relaxed each, with or without a brief anneal, and kept whichever of 50 or more local disturbances lowered it, and r²SCAN+rVV10 relaxed it to zero stress. This record uses 3 of them.", "check_against_measurements": "We found no measured energy of solution or charge level to check these against. Ten ions' bonds in silica, two silicate glasses and As₂Se₃ were a mean of 3.7% from those in X-ray absorption, and mostly too long, which missed our mark of 3%. The measured ions have compensating charges nearby, which these lack, and six are in a glass of another composition.", "known_errors": "Cells scatter by a median 0.14 eV, and in 10 trials another seed's first search moved the stablest energy by a mean of 0.15 eV (each about 6% of a typical one), and at worst by 0.65 eV. In cells four times as large, 9 energies at charge +1 moved by a mean of 0.02 eV (about 1%), 16 at +2 by 0.10 eV (2%), and 10 at higher charges by 0.25 eV (5%), and at worst by 0.53 eV. About a tenth of charged sites have a potential that is centred away from the guest, and can be further off. VASP's r²SCAN, at the same structures, differed from 21 energies of solution by a mean of 0.04 eV (1.5%). A search twice as hard found a site over 0.1 eV lower for 16 of 81 charges, and ended that much higher for 3. Real films have rarer and deeper sites, and other defects, than a few small cells do, and their density may differ.", "film_alone": {"atoms_in_a_cell": {"Si": 42, "C": 10, "O": 64}, "density_g_per_cm3": 2.38, "r²SCAN_permittivity_at_Γ_as_a_median_of_three_cells": {"static": 4.67, "optical": 2.57}, "gap_at_Γ_eV": {"r²SCAN": 5.34, "r²SCAN+rVV10": 5.29, "PBEsol": 4.69, "HSE06": 6.15, "DD-PBE0": 8.11}}, "definitions": "An energy of solution is that of moving one atom from its own crystal (hcp Sc, relaxed in each semilocal method on a dense mesh), or from the vacuum, to the lowest site found in a cell. Any electrons go to or from the middle of that method's gap. A real contact sets another Fermi level, and each eV higher adds the charge × 1 eV, so a negative energy needn't mean that the metal dissolves. A charge is the whole cell's, and needn't be the guest's oxidation state. Its images are corrected by Kumagai and Oba's scheme. Charges from 0 to +3 were tried. A learned potential relaxed over 100 starts in a cell, in its voids and its bonds, and at each charge r²SCAN relaxed the lowest few and some others. In cell 3 r²SCAN also started from low sites found there for Y. The guest replaces no atom, so a slow reaction with the film could end lower. A charge has values only if r²SCAN leaves no loose electron, hole or spin in the film in at least half of the cells, though the film's own bonds may take up or give a pair of electrons. A level under 0 or over the gap lies in a band. Two of the film's atoms count as bonded up to 0.33 Å over their covalent radii's sum, unless both are Si, Ge, B or P and they share two or more N, O or C neighbours. A bond is listed as broken or made only if their distance also changes by over 0.5 Å, and a metal's contacts with metals, Si or Ge aren't listed.", "stablest_charge_at_mid-gap": {"r²SCAN": "+1", "r²SCAN+rVV10": "+1", "PBEsol": "+1", "HSE06": "+1", "DD-PBE0": "+1"}, "its_mean_energy_of_solution_eV": {"from_its_crystal": {"r²SCAN": -1.28, "r²SCAN+rVV10": -1.4, "PBEsol": -1.16}, "from_the_free_atom": {"r²SCAN": -5.29, "r²SCAN+rVV10": -5.59, "PBEsol": -5.69, "HSE06": -4.98, "DD-PBE0": -4.93}}, "references'_moments_μB": {"the_free_atom": 1.0, "an_atom_of_its_crystal": {"r²SCAN": 0.7, "r²SCAN+rVV10": 0.7, "PBEsol": 0.0}}, "mean_charge_levels_over_the_valence_edge_eV": {"r²SCAN": {"+3/+2": 1.37, "+2/+1": 1.64, "+1/0": 3.41}, "r²SCAN+rVV10": {"+3/+2": 1.35, "+2/+1": 1.68, "+1/0": 3.38}, "PBEsol": {"+3/+1": 1.3, "+1/0": 3.3}, "HSE06": {"+3/+2": 1.86, "+2/+1": 2.23, "+1/0": 4.03}, "DD-PBE0": {"+3/+2": 2.77, "+2/+1": 3.51, "+1/0": 5.06}}, "methods_agree_on": {"the_stablest_charge": true, "the_sign_from_its_crystal": true, "the_sign_from_the_free_atom": true}, "by_charge": {"0": {"mean_from_its_crystal_eV": {"r²SCAN": -0.55, "r²SCAN+rVV10": -0.66, "PBEsol": -0.2}, "mean_from_the_free_atom_eV": {"r²SCAN": -4.55, "r²SCAN+rVV10": -4.86, "PBEsol": -4.74, "HSE06": -4.02, "DD-PBE0": -3.92}, "r²SCAN_lowest_sites": {"cell 1": {"from_its_crystal_eV": -0.55, "film's_bonds_changed": {"broken": {"Si–O": 2}, "made": {"Si–Si": 1}}, "neighbours_Å": "O 1.91, O 1.91, O 2.19", "guest's_Bader_charge_e": 1.54, "cell's_moment_μB": 1.0, "guest's_Hirshfeld_moment_μB": 0.81, "highest_filled_level": {"over_the_film's_valence_edge_eV": 4.18, "share_on_the_guest": 0.75}, "atoms_within_3.6_Å_of_the_guest_xyz": "O 1.37 0.48 1.24; O -1.34 -0.63 1.21; O -1.42 1.25 -1.11; Si -1.81 2.68 -0.31; Si -2.30 0.49 -2.30; Si 1.91 0.15 2.70; O -0.39 3.29 0.19; Si -2.15 -0.61 2.58; O -1.34 -0.37 -3.22; O -2.63 2.17 0.97"}, "cell 2": {"from_its_crystal_eV": -0.15, "film's_bonds_changed": {"broken": {"Si–C": 1, "Si–O": 1}}, "neighbours_Å": "O 1.86, O 2.12, O 2.24, O 2.33, C 2.40, O 2.57", "guest's_Bader_charge_e": 1.93, "cell's_moment_μB": 1.0, "guest's_Hirshfeld_moment_μB": 0.25, "highest_filled_level": {"over_the_film's_valence_edge_eV": 3.32, "share_on_the_guest": 0.21}, "lowest_empty_level": {"over_the_film's_valence_edge_eV": 4.89, "share_on_the_guest": 0.34}, "atoms_within_3.6_Å_of_the_guest_xyz": "O 1.21 -1.42 0.06; O -0.55 1.29 1.60; O 1.31 1.47 -1.07; O -1.50 -1.68 -0.60; C -0.63 0.17 -2.31; O -1.92 1.65 -0.47; Si 1.16 1.24 2.33; Si -1.33 2.46 0.76; Si -0.88 -1.58 -2.31; Si 0.57 1.44 -2.60; Si -2.24 0.93 -1.93; O 1.85 2.45 1.36; Si 1.71 -2.90 0.27; Si 2.26 2.51 -0.19; Si -3.13 -1.49 -0.23; O -0.23 3.53 0.27"}, "cell 3": {"from_its_crystal_eV": -0.94, "film's_bonds_changed": {"broken": {"Si–C": 2}}, "neighbours_Å": "O 2.21, O 2.25, C 2.28, C 2.37, O 2.87, O 2.94", "guest's_Bader_charge_e": 1.51, "cell's_moment_μB": 1.0, "guest's_Hirshfeld_moment_μB": 0.8, "highest_filled_level": {"over_the_film's_valence_edge_eV": 4.0, "share_on_the_guest": 0.77}, "lowest_empty_level": {"over_the_film's_valence_edge_eV": 4.45, "share_on_the_guest": 0.02}, "atoms_within_3.6_Å_of_the_guest_xyz": "O 1.55 -0.66 1.42; O -0.79 -1.97 0.74; C 0.11 2.19 0.61; C -2.37 0.02 -0.02; O -1.31 1.82 -1.80; O 1.67 -2.33 -0.63; Si -2.37 0.54 -1.75; Si -2.44 -1.65 0.60; Si 2.10 -2.13 0.92; Si -1.17 2.86 -0.50; Si -0.34 2.03 2.37; O -1.71 -0.66 -2.74; O 0.49 0.87 3.21; Si -2.93 1.30 1.19; Si 1.73 2.96 0.49; O -1.91 1.54 2.47; Si 1.77 -0.09 3.07"}}}, "+1": {"mean_from_its_crystal_eV": {"r²SCAN": -1.28, "r²SCAN+rVV10": -1.4, "PBEsol": -1.16}, "mean_from_the_free_atom_eV": {"r²SCAN": -5.29, "r²SCAN+rVV10": -5.59, "PBEsol": -5.69, "HSE06": -4.98, "DD-PBE0": -4.93}, "r²SCAN_lowest_sites": {"cell 1": {"from_its_crystal_eV": -1.23, "charge_correction_in_that_eV": 0.46, "film's_bonds_changed": {"broken": {"Si–O": 2}, "made": {"Si–Si": 1}}, "neighbours_Å": "O 1.83, O 1.84, O 2.15", "guest's_Bader_charge_e": 2.09, "cell's_moment_μB": 0, "lowest_empty_level": {"over_the_film's_valence_edge_eV": 3.04, "share_on_the_guest": 0.81}, "atoms_within_3.6_Å_of_the_guest_xyz": "O -1.28 -0.55 1.20; O 1.29 0.54 1.20; O -1.32 1.29 -1.09; Si -2.24 0.56 -2.31; Si -1.75 2.76 -0.33; Si 1.93 0.24 2.68; O -0.32 3.31 0.20; Si -2.13 -0.52 2.59; O -1.25 -0.31 -3.21; O -2.56 2.21 0.96"}, "cell 2": {"from_its_crystal_eV": -0.87, "charge_correction_in_that_eV": 0.38, "film's_bonds_changed": {"broken": {"Si–C": 1, "Si–O": 1}}, "neighbours_Å": "O 1.86, O 2.17, O 2.18, O 2.28, C 2.30, O 2.38", "guest's_Bader_charge_e": 2.02, "cell's_moment_μB": 0, "highest_filled_level": {"over_the_film's_valence_edge_eV": -0.08, "share_on_the_guest": 0.08}, "lowest_empty_level": {"over_the_film's_valence_edge_eV": 3.18, "share_on_the_guest": 0.06}, "atoms_within_3.6_Å_of_the_guest_xyz": "O 1.29 -1.24 0.52; O -0.26 1.33 1.69; O -1.39 -1.59 -0.52; O 1.40 1.52 -0.95; C -0.52 0.22 -2.23; O -1.71 1.63 -0.33; Si -0.80 -1.53 -2.26; Si -1.14 2.50 0.87; Si -2.14 0.99 -1.83; Si 0.68 1.51 -2.51; Si 1.79 -2.77 0.47; Si 1.19 1.63 2.66; Si -3.04 -1.42 -0.11; O 2.03 2.38 1.48; Si 2.38 2.55 -0.11; O -3.14 -0.94 1.47"}, "cell 3": {"from_its_crystal_eV": -1.76, "charge_correction_in_that_eV": 0.43, "film's_bonds_changed": {"broken": {"Si–C": 2}}, "neighbours_Å": "O 2.18, C 2.22, C 2.26, O 2.27, O 2.53, O 2.95", "guest's_Bader_charge_e": 1.97, "cell's_moment_μB": 0, "highest_filled_level": {"over_the_film's_valence_edge_eV": -0.36, "share_on_the_guest": 0.09}, "lowest_empty_level": {"over_the_film's_valence_edge_eV": 2.95, "share_on_the_guest": 0.81}, "atoms_within_3.6_Å_of_the_guest_xyz": "O 1.57 -0.60 1.40; C 0.20 2.07 0.78; C -2.25 -0.03 0.17; O -0.70 -1.98 0.85; O -1.10 1.65 -1.56; Si -2.30 0.46 -1.59; O 1.70 -2.35 -0.56; Si -1.07 2.80 -0.32; Si -2.37 -1.71 0.76; O -1.54 -0.75 -2.50; Si 2.14 -2.11 0.99; Si -0.25 1.98 2.56; Si -2.85 1.26 1.37; Si 1.83 2.88 0.66; O 0.57 0.79 3.34; O -1.82 1.48 2.64"}}}, "+2": {"mean_from_its_crystal_eV": {"r²SCAN": -0.25, "r²SCAN+rVV10": -0.44, "PBEsol": 0.01}, "mean_from_the_free_atom_eV": {"r²SCAN": -4.26, "r²SCAN+rVV10": -4.63, "PBEsol": -4.52, "HSE06": -4.14, "DD-PBE0": -4.38}, "r²SCAN_lowest_sites": {"cell 1": {"from_its_crystal_eV": -0.1, "charge_correction_in_that_eV": 1.46, "film's_bonds_changed": "none", "neighbours_Å": "O 2.30, O 2.30, O 2.35, O 2.38, O 2.46, O 2.52", "guest's_Bader_charge_e": 1.68, "cell's_moment_μB": 1.0, "guest's_Hirshfeld_moment_μB": 0.86, "highest_filled_level": {"over_the_film's_valence_edge_eV": 1.85, "share_on_the_guest": 0.84}, "lowest_empty_level": {"over_the_film's_valence_edge_eV": 3.09, "share_on_the_guest": 0.79}, "atoms_within_3.6_Å_of_the_guest_xyz": "O 0.78 2.04 -0.71; O -2.07 -0.96 0.29; O 0.95 -2.13 0.29; O 1.89 -0.23 1.43; O -1.37 0.38 -2.01; O 1.95 0.01 -1.60; Si 1.55 1.52 -2.09; O -2.81 1.42 -0.14; Si 2.42 -1.76 1.01; O -1.11 -2.74 -1.26; Si 0.42 -3.08 -0.97; Si -2.17 -2.57 -0.07; Si -3.38 0.04 0.53; Si -2.58 1.57 -1.75"}, "cell 2": {"from_its_crystal_eV": 0.42, "charge_correction_in_that_eV": 1.37, "film's_bonds_changed": "none", "neighbours_Å": "O 2.23, O 2.26, O 2.32, O 2.41, O 2.50, O 2.58", "guest's_Bader_charge_e": 1.67, "cell's_moment_μB": 1.0, "guest's_Hirshfeld_moment_μB": 0.84, "highest_filled_level": {"over_the_film's_valence_edge_eV": 1.48, "share_on_the_guest": 0.82}, "lowest_empty_level": {"over_the_film's_valence_edge_eV": 2.84, "share_on_the_guest": 0.82}, "atoms_within_3.6_Å_of_the_guest_xyz": "O 1.65 -0.91 1.21; O -0.91 -1.10 -1.75; O 0.21 1.95 -1.24; O -0.56 -2.30 0.41; O 0.58 1.07 2.19; O 1.65 -1.61 -1.16; Si -0.98 -2.66 -1.15; Si 2.67 -1.54 0.10; Si 1.93 0.17 2.44; Si 1.82 1.86 -1.78; O 2.55 1.86 -0.32; O 2.12 0.46 -2.53; O -1.36 3.14 0.40; Si -0.72 -0.80 -3.40; Si -0.86 3.28 -1.15"}, "cell 3": {"from_its_crystal_eV": -1.07, "charge_correction_in_that_eV": 1.35, "film's_bonds_changed": {"broken": {"Si–O": 1}, "made": {"Si–O": 1}}, "neighbours_Å": "O 1.96, O 2.34, O 2.36, O 2.38, O 2.57, O 2.75", "guest's_Bader_charge_e": 1.66, "cell's_moment_μB": 1.0, "guest's_Hirshfeld_moment_μB": 0.8, "highest_filled_level": {"over_the_film's_valence_edge_eV": 2.29, "share_on_the_guest": 0.77}, "atoms_within_3.6_Å_of_the_guest_xyz": "O -1.42 -1.32 -0.28; O 0.58 2.22 0.46; O 0.70 -1.93 1.16; O -1.11 0.94 -1.89; O 0.59 -0.73 -2.40; O -0.74 -0.35 2.63; O 1.94 0.87 2.29; Si -0.84 -0.21 -3.04; Si 0.09 -1.80 2.69; Si 2.01 2.21 1.37; Si -2.89 -1.75 -0.01; O 1.39 -2.93 -1.11; Si -0.48 3.49 0.16; Si 1.55 -2.06 -2.45; Si 1.58 -3.15 0.47"}}}, "+3": {"mean_from_its_crystal_eV": {"r²SCAN": 1.05, "r²SCAN+rVV10": 0.86, "PBEsol": 0.93}, "mean_from_the_free_atom_eV": {"r²SCAN": -2.96, "r²SCAN+rVV10": -3.34, "PBEsol": -3.61, "HSE06": -2.93, "DD-PBE0": -3.09}, "r²SCAN_lowest_sites": {"cell 1": {"from_its_crystal_eV": 1.75, "charge_correction_in_that_eV": 3.2, "film's_bonds_changed": "none", "neighbours_Å": "O 2.19, O 2.19, O 2.26, O 2.29, O 2.31, O 2.32", "guest's_Bader_charge_e": 2.23, "cell's_moment_μB": 0, "lowest_empty_level": {"over_the_film's_valence_edge_eV": 0.03, "share_on_the_guest": 0.86}, "atoms_within_3.6_Å_of_the_guest_xyz": "O 0.83 -1.99 0.36; O 0.65 2.03 -0.52; O 1.77 0.02 -1.42; O -1.37 0.40 -1.79; O -2.08 -0.86 0.49; O 1.72 -0.15 1.55; Si 1.43 1.57 -1.94; O -1.19 -2.60 -1.10; Si 2.31 -1.70 1.16; Si 0.31 -3.06 -0.85; O -2.87 1.47 0.04; Si -2.23 -2.48 0.13; Si -2.67 1.60 -1.56; Si -3.46 0.11 0.73; Si -0.86 0.28 -3.44"}, "cell 2": {"from_its_crystal_eV": 1.52, "charge_correction_in_that_eV": 2.66, "film's_bonds_changed": {"broken": {"Si–O": 2}, "made": {"Si–O": 1}}, "neighbours_Å": "O 1.82, O 2.16, O 2.24, O 2.33, O 2.33", "guest's_Bader_charge_e": 2.12, "cell's_moment_μB": 0, "lowest_empty_level": {"over_the_film's_valence_edge_eV": 1.1, "share_on_the_guest": 0.85}, "atoms_within_3.6_Å_of_the_guest_xyz": "O 0.11 1.75 -0.51; O -0.90 -1.50 -1.27; O 1.55 -0.62 -1.49; O -2.21 0.42 -0.60; O 2.20 0.57 0.50; Si 2.58 0.65 -1.11; Si -2.35 -0.80 -1.72; Si 0.54 2.22 -2.02; O 2.00 -1.81 1.58; O -0.29 1.21 -2.96; O 0.35 -3.24 0.19; Si 2.87 -0.42 1.66; Si -0.29 -3.11 -1.30; O 2.14 1.93 -1.94"}, "cell 3": {"from_its_crystal_eV": -0.13, "charge_correction_in_that_eV": 3.0, "film's_bonds_changed": {"broken": {"Si–O": 1}, "made": {"Si–O": 1}}, "neighbours_Å": "O 1.83, O 2.23, O 2.32, O 2.33, O 2.35, O 2.70", "guest's_Bader_charge_e": 2.19, "cell's_moment_μB": 0, "lowest_empty_level": {"over_the_film's_valence_edge_eV": 0.81, "share_on_the_guest": 0.83}, "atoms_within_3.6_Å_of_the_guest_xyz": "O -1.56 -0.95 -0.10; O 0.68 -1.82 1.09; O 0.51 2.21 0.50; O -1.04 1.03 -1.81; O 0.60 -0.68 -2.17; O -0.71 -0.24 2.60; Si -0.80 -0.14 -2.96; O 1.93 0.92 2.30; Si 0.09 -1.72 2.68; Si 1.98 2.27 1.39; Si -2.99 -1.64 0.07; O 1.45 -2.89 -1.09; Si 1.60 -2.00 -2.41; Si 1.61 -3.11 0.49; O -1.84 -1.33 -2.74; Si -0.50 3.56 0.20"}}}}, "run_times": ["the guest's starting places, by geometry alone, 3 runs: 11 to 12 s each on 4 vCPUs (AMD EPYC 9755).", "relaxations with a learned potential, and not DFT, 24 runs (117 atoms): 3 to 35 s each on one shared H100.", "relaxations at each charge, in r²SCAN at the searches' cutoff, in our DFT code, 3 runs (117 atoms): 121 to 126 s each on one H100.", "single points in r²SCAN, then r²SCAN+rVV10, then PBEsol, with the search for lower states, in our DFT code, 15 runs (116 to 117 atoms): 46 to 324 s each on 8 vCPUs (AMD EPYC, AMD EPYC 9755).", "single points in HSE06, then DD-PBE0, with the search for lower states, in our DFT code, 3 runs (116 atoms): 15 to 24 s each on one H200.", "relaxations of the film with the guest taken out, in r²SCAN at the searches' cutoff, in our DFT code, 5 runs (116 atoms): 186 to 819 s each on 4 vCPUs (AMD EPYC 9755).", "single points in HSE06, then DD-PBE0, with the search for lower states, in our DFT code, 12 runs (117 atoms): 15 to 47 s each on one H100.", "single points in r²SCAN, with the search for lower states, in our DFT code, 4 runs (116 atoms): 74 to 514 s each on 8 vCPUs (AMD EPYC 9755).", "relaxations at each charge, in r²SCAN at the searches' cutoff, in our DFT code, 4 runs (117 atoms): 76 to 634 s each on 4 vCPUs (AMD EPYC 9755).", "the free atom in r²SCAN, in our DFT code (1 atoms): 70 s on 8 vCPUs (AMD EPYC).", "the free atom in r²SCAN+rVV10, in our DFT code (1 atoms): 98 s on 8 vCPUs (AMD EPYC).", "the free atom in PBEsol, in our DFT code (1 atoms): 54 s on 8 vCPUs (AMD EPYC).", "the free atom in HSE06, in our DFT code (1 atoms): 101 s on 8 vCPUs (AMD EPYC).", "the free atom in DD-PBE0, in our DFT code (1 atoms): 193 s on 8 vCPUs (AMD EPYC 9755).", "the guest's own crystal, relaxed in r²SCAN, in our DFT code (2 atoms): 36 s on 8 vCPUs (AMD EPYC).", "the guest's own crystal, relaxed in r²SCAN+rVV10, in our DFT code (2 atoms): 35 s on 8 vCPUs (AMD EPYC).", "the guest's own crystal, relaxed in PBEsol, in our DFT code (2 atoms): 18 s on 8 vCPUs (AMD EPYC)."]}